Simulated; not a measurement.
{"title": "Solution and diffusion of S in amorphous TaN", "host": "amorphous TaN", "guest": "S", "method": "Plane-wave PAW DFT in VASP 6.6.1, as means over periodic cells of 100 to 120 atoms that learned potentials quenched. The learned potential PET-MAD-S 1.6 mapped the guest's sites and hops. r²SCAN chose among them, and relaxed the lowest site and the highest saddle. PBEsol and RPBE are single points on those structures, scaled to their own volumes of the host, and may themselves prefer others. The searches, relaxations and vibrations used 400 eV, the k-point (¼, ¼, ¼), Gaussian smearing of 0.15 eV and, for most elements, cheaper PAW files. The final single points used 500 eV, a shifted 2×2×2 mesh and smearing of 0.1 eV, extrapolated to none, with the files N_GW_new, S_h, Ta_pv. Atoms were moved without spin. r²SCAN's final run was repeated from starting moments for the glass alone, and for another structure if that or a rough test of its own gained over 0.01 eV. The lower counts, and the other methods have no spin. r²SCAN favours moments, so a few μB in a cell needn't mean that the real glass is magnetic. The potential's own forces on the glass alone were subtracted from it, and we added weak springs against the glass's rearrangements, which it puts too low. Sites and tops were ranked by DFT's single points, less the potential's estimate of their further relaxation, and it also chose the steps of DFT's relaxations. The highest saddle was converged on DFT's forces, has a negative curvature along its mode, and was relaxed to both sides. The energies of the other sites and tops are r²SCAN's single points at structures that the potential relaxed, and so are too high, and can lie over the converged saddle. The chain's neighbours and jumps are all the potential's, and its sample of places is spread evenly over the potential's ranking.", "lab_check": "This sort of case hasn't been checked against measurements. For H in metallic glasses, the same calculation mostly gave barriers that were too high, by 30 to 80%, and too low a D.", "known_errors": "Six cells with H, O or F were repeated in r²SCAN in four ways: on a 3×3×3 mesh, at 600 eV with more exact PAW files, relaxed on the final settings, and in a second program (our DFT code). The activation energy of diffusion moved by at most 0.08 eV or 6%, and the solution energy by at most 0.03 eV or 14% for H, and 0.11 eV or 3% for O and F. The search can err by more. A harder map, from another seed, changed neither energy in three cells with H. In six with O or F it left the solution energy alone, and changed the activation energy by −7 to +3%, or once by −13% through a fall of the glass's own. In three with Cl it moved the solution energy by −0.9 to +0.2 eV (up to 70%), and the activation energy by −8 to +39%. Relaxing four more sites in DFT gave a lower total energy in 2 of 12 cells with O or F, by 8 and 24% of the activation energy, perhaps through falls of the glass's own. No other guest had these tests. They came before a further search, with the guest in each host atom's place, which a cell names if it had it. Between the cells of one glass, the activation energy of diffusion has a standard deviation of about 15%. The solution energy's is 0.06 eV for H in alloys and 0.2 eV in nitrides and carbides (of a typical 0.4 eV), 0.2 to 0.3 eV for N, O and F (about 10%), 0.3 to 0.4 eV for B, C and Cl (35 to 50%), and 0.2, 0.45 and 0.7 eV for He, S and Ar (about 20%). Br's is 0.7 eV, as large as its typical value. A smaller difference between two hosts may be chance.", "the_host": {"cells": "3 periodic cells with no surface, chosen from four or five for a low energy and no strong Bragg peak, though so small a cell can be partly ordered or demixed. Learned potentials quenched them from the melt (NEP89, under 1 GPa, at about 600 K/ps; PET-MAD-S 1.6 at about 300 K/ps), with springs to keep hot anions from pairing. The learned PET-MAD-S 1.6 annealed each briefly and kept whichever of 430 or more local disturbances, swaps of unlike atoms among them, lowered it, and r²SCAN relaxed it to about zero stress, in our DFT code, which also gave its density and modulus. Such a glass can still settle further, and a deposited film can be more porous, less pure or crystalline.", "atoms_in_a_cell": {"N": 56, "Ta": 56}, "density_g_cm3": 13.41, "rough_bulk_modulus_GPa": 250.0}, "definitions": "The guest is one added, neutral atom in a cell of fixed size. No atom is taken out, so a slow reaction with the film could end lower. Its solution energy is that of the lowest site found, over the glass and one atom's share of triplet S₂ gas, in the same method. The activation energy of permeation is that of the highest saddle on the lowest chain of hops found that repeats without end, in whichever direction is easiest, from the same zero, and can be negative. That of diffusion is the difference of the two. Both are for a dilute guest that has found the lowest site, with no pores, surfaces or other guests, and none of the three includes vibrations. A chain restores the glass once in each period, so any easier way that leaves it changed, as by trading places with its atoms, is missed. Sites at which the potential shows that the glass has had a fall of its own aren't used. Where DFT still finds that the glass's moves at the site or the saddle lower it without the guest, that energy counts from the lower glass. The guest's own damage can hide such a fall, and none is taken out of the total energies of the chain and the other places. Vibrations are the guest's own, harmonic, with the host held, and at the saddle the two highest count. All three can be real there, since the unstable mode also moves the host. A zero-point term is to be added to its energy. D can be off by several orders of magnitude, and by most when cold. It's the chain's mean squared jump times the quantum harmonic rate from the lowest site over the highest saddle, with no tunnelling, no other sites filled and no other saddles. Its mean over the cells is geometric. A partial volume comes from the rise in pressure and the host's rough bulk modulus, and so does the estimated change at a relaxed volume, which isn't included in any value. Neighbours are at most 15% farther than the nearest atom, or 28% once each distance is divided by the sum of the two covalent radii. atoms_near gives the x, y and z from the guest, in Å, of the atoms within 3.4 Å. Charges are Bader's.", "means_over_the_cells": {"solution_energy_eV": {"r²SCAN": -1.79, "PBEsol": -2.24, "RPBE": -1.33}, "activation_energy_of_permeation_eV": {"r²SCAN": 3.15, "PBEsol": 2.17, "RPBE": 3.1}, "activation_energy_of_diffusion_eV": {"r²SCAN": 5.06, "PBEsol": 4.48, "RPBE": 4.58}, "zero-point_terms_eV": {"r²SCAN": {"solution_energy": 0.04, "activation_energy_of_permeation": 0.04, "activation_energy_of_diffusion": 0.0}}, "log10_of_D_in_m²_per_s": {"25 °C": {"r²SCAN": -92.5, "PBEsol": -82.7, "RPBE": -84.3, "spread": 9.7}, "100 °C": {"r²SCAN": -75.3, "PBEsol": -67.5, "RPBE": -68.8, "spread": 7.8}, "400 °C": {"r²SCAN": -44.8, "PBEsol": -40.5, "RPBE": -41.2, "spread": 4.3}}, "log10_of_the_ideal_gas's_pressure_in_bar_that_half_fills_the_lowest_site": {"25 °C": {"r²SCAN": -49.7, "PBEsol": -64.8, "RPBE": -34.2, "spread": 30.6}, "100 °C": {"r²SCAN": -37.7, "PBEsol": -49.7, "RPBE": -25.3, "spread": 24.4}, "400 °C": {"r²SCAN": -16.5, "PBEsol": -23.2, "RPBE": -9.7, "spread": 13.5}}}, "methods_agree_on_the_sign_of": {"solution_energy": true, "activation_energy_of_permeation": true}, "methods'_spread_as_a_%_of_the_activation_energy_of_diffusion": 11, "by_cell": {"cell 1": {"search": "On the potential, 220 starts, 100 shakes of the lower sites and 602 rough paths gave sites at 99 places over 1 Å apart, and 46 saddles. No saddles were found to join 23 of the paths that were refined, which count by their highest points. Of its 209 minima, 1 wasn't used, as the glass there had made a move that, on the potential, also lowers it without the guest. In its further search for the lowest site, 1445 starts had the guest in a host atom's place, and that atom in a hole beside it.", "solution_energy_eV": {"r²SCAN": -2.0, "PBEsol": -2.47, "RPBE": -1.54}, "activation_energy_of_permeation_eV": {"r²SCAN": 3.69, "RPBE": 3.47}, "activation_energy_of_diffusion_eV": {"r²SCAN": 5.68, "PBEsol": 5.1, "RPBE": 5.01}, "r²SCAN": {"lowest_site": {"neighbours_Å": "Ta 2.37, Ta 2.43, Ta 2.46, Ta 2.67", "charge_e": -1.15, "cell's_moment_μB": {"with_the_guest": 0.0, "glass_alone": 0.0}, "wavenumbers_per_cm": "238, 310, 428", "partial_volume_Å³": 7.2, "estimated_change_at_a_relaxed_volume_eV": -0.08, "host's_largest_move_Å": "N 2.35", "without_the_guest": "the glass relaxes to another state, at +0.77 eV on the searches' settings, and with only some of those moves to one at -0.17", "atoms_near": "Ta -1.72 -1.59 -0.38; Ta 0.52 2.32 0.48; Ta 0.44 -0.49 -2.37; Ta -2.27 1.30 -0.54; N -1.55 1.95 1.35; N 2.57 -0.73 1.18; N 0.03 -0.02 3.00; N -1.62 0.74 -2.53; N -1.02 -2.08 -2.28; N -1.01 3.04 -0.89; Ta 2.96 -1.43 -0.69"}, "highest_saddle": {"neighbours_Å": "N 1.61, Ta 2.33, Ta 2.34, Ta 2.80", "charge_e": -0.09, "cell's_moment_μB": {"with_the_guest": 0.0, "glass_alone": 0.0}, "wavenumbers_per_cm": "94i, 461, 584", "partial_volume_Å³": 19.9, "estimated_change_at_a_relaxed_volume_eV": -0.23, "host's_largest_move_Å": "Ta 1.43", "without_the_guest": "the glass relaxes to another state, at -0.30 eV on the searches' settings", "atoms_near": "N -1.35 -0.59 0.65; Ta 1.18 -0.89 -1.81; Ta 1.02 1.98 0.71; N 1.93 1.05 -1.12; Ta -2.26 1.39 0.90; N -0.30 -2.53 -1.29; N 2.31 0.40 1.91; Ta 0.36 2.09 -2.18; N -0.69 2.23 1.99; Ta -2.58 -1.48 -0.76; N 2.58 -1.76 -0.48; Ta -1.91 -1.31 2.49"}, "total_energies_over_the_lowest_site's_on_the_searches'_settings_eV": {"an_even_sample_of_the_places": [["6 Ta", 1.1], ["1 N, 4 Ta", 3.35], ["6 Ta", 3.55], ["5 Ta", 3.62], ["2 N, 5 Ta", 4.32], ["1 N, 6 Ta", 3.98], ["3 N, 6 Ta", 5.69], ["1 N, 4 Ta", 6.19], ["1 N, 4 Ta", 6.53], ["1 N, 3 Ta", 7.56]], "one_period_of_the_chain": [{"from": "1 N, 5 Ta", "site_eV": 3.7, "jump_Å": 3.2, "through": "1 N, 3 Ta", "converged_saddle_eV": 5.49}, {"from": "1 N, 4 Ta", "site_eV": 4.36, "jump_Å": 0.5, "through": "1 N, 4 Ta", "top_eV": 4.92}, {"from": "2 N, 4 Ta", "site_eV": 2.22, "jump_Å": 1.4, "through": "4 N, 4 Ta", "top_eV": 4.38}, {"from": "2 N, 5 Ta", "site_eV": 3.67, "jump_Å": 1.4, "through": "3 N, 5 Ta", "top_eV": 3.79}, {"from": "4 Ta", "site_eV": 1.36, "jump_Å": 0.3, "through": "4 Ta", "top_eV": 1.34}, {"from": "4 Ta", "site_eV": 0.98, "jump_Å": 0.1, "saddle": "none on the potential"}, {"from": "4 Ta", "site_eV": 0.95, "jump_Å": 0.4, "through": "4 Ta", "top_eV": 1.0}, {"from": "1 N, 4 Ta", "site_eV": 1.14, "jump_Å": 0.3, "through": "2 N, 4 Ta", "top_eV": 2.36}, {"from": "4 Ta", "site_eV": 1.87, "jump_Å": 1.2, "through": "3 N, 5 Ta", "top_eV": 2.54}, {"from": "4 N, 5 Ta", "site_eV": 1.47, "jump_Å": 0.0, "through": "3 N, 5 Ta", "top_eV": 4.49}, {"from": "4 N, 5 Ta", "site_eV": 3.41, "jump_Å": 2.0, "through": "1 N, 5 Ta", "top_eV": 4.2}, {"from": "2 N, 4 Ta", "site_eV": 3.86, "jump_Å": 2.2, "through": "1 N, 3 Ta", "top_eV": 5.79}, {"from": "1 N, 6 Ta", "site_eV": 4.69, "jump_Å": 0.0, "through": "6 Ta", "top_eV": 5.03}, {"from": "1 N, 6 Ta", "site_eV": 3.45, "jump_Å": 2.4, "through": "4 Ta", "top_eV": 5.54}, {"from": "5 Ta", "site_eV": 5.08, "jump_Å": 0.4, "through": "1 N, 5 Ta", "top_eV": 5.18}, {"from": "2 N, 5 Ta", "site_eV": 3.4, "jump_Å": 1.9, "through": "1 N, 5 Ta", "rough_path's_top_eV": 3.8}, {"from": "3 N, 6 Ta", "site_eV": 1.61, "jump_Å": 3.6, "through": "2 N, 3 Ta", "rough_path's_top_eV": 5.86}, {"from": "4 Ta", "site_eV": 1.95, "jump_Å": 1.1, "through": "1 N, 4 Ta", "top_eV": 2.97}, {"from": "1 N, 4 Ta", "site_eV": 2.6, "jump_Å": 0.0, "through": "1 N, 4 Ta", "top_eV": 2.53}, {"from": "1 N, 4 Ta", "site_eV": 2.5, "jump_Å": 2.6, "through": "1 N, 5 Ta", "top_eV": 3.79}]}}}, "cell 2": {"search": "On the potential, 220 starts, 100 shakes of the lower sites and 694 rough paths gave sites at 106 places over 1 Å apart, and 42 saddles. No saddles were found to join 18 of the paths that were refined, which count by their highest points. In its further search for the lowest site, 1455 starts had the guest in a host atom's place, and that atom in a hole beside it.", "solution_energy_eV": {"r²SCAN": -1.56, "PBEsol": -2.1, "RPBE": -1.05}, "no_activation_energy": "DFT converged no saddle at the highest top of the lowest chain. r²SCAN's single point at the potential's structure for that top lies 5.02 eV over the lowest site, in total energy on the searches' settings.", "r²SCAN": {"lowest_site": {"neighbours_Å": "Ta 2.49, Ta 2.56, Ta 2.56, Ta 2.57, Ta 2.58, N 2.84, N 2.86, Ta 3.13", "charge_e": -1.14, "cell's_moment_μB": {"with_the_guest": 0.0, "glass_alone": 0.0}, "wavenumbers_per_cm": "234, 324, 358", "partial_volume_Å³": 10.7, "estimated_change_at_a_relaxed_volume_eV": -0.13, "host's_largest_move_Å": "N 2.81", "without_the_guest": "the glass relaxes to another state, at +1.33 eV on the searches' settings", "atoms_near": "Ta 2.36 -0.04 0.79; Ta -1.50 -0.53 -2.00; Ta -2.30 -0.55 0.98; Ta 1.31 -1.33 -1.76; Ta -0.17 -2.35 1.06; N -1.29 0.59 2.46; N -2.03 -1.93 -0.57; N 2.53 0.46 -1.43; N 2.12 2.03 0.67; N 0.39 0.02 -3.05; Ta -1.77 2.28 1.20; N 1.67 -1.83 1.99; N 0.55 -3.07 -1.01"}, "total_energies_over_the_lowest_site's_on_the_searches'_settings_eV": {"an_even_sample_of_the_places": [["2 N, 6 Ta", 1.68], ["1 N, 4 Ta", 2.3], ["3 N, 5 Ta", 2.84], ["5 Ta", 3.12], ["2 N, 4 Ta", 4.14], ["1 N, 5 Ta", 4.18], ["1 N, 6 Ta", 4.91], ["1 N, 4 Ta", 5.14], ["1 N, 4 Ta", 6.23], ["2 N, 5 Ta", 7.09]]}}}, "cell 3": {"search": "On the potential, 220 starts, 100 shakes of the lower sites and 643 rough paths gave sites at 110 places over 1 Å apart, and 48 saddles. No saddles were found to join 13 of the paths that were refined, which count by their highest points. Of its 230 minima, 2 weren't used, as the glass there had made a move that, on the potential, also lowers it without the guest. In its further search for the lowest site, 1451 starts had the guest in a host atom's place, and that atom in a hole beside it.", "solution_energy_eV": {"r²SCAN": -1.82, "PBEsol": -2.15, "RPBE": -1.42}, "activation_energy_of_permeation_eV": {"r²SCAN": 2.61, "PBEsol": 1.72, "RPBE": 2.73}, "activation_energy_of_diffusion_eV": {"r²SCAN": 4.43, "PBEsol": 3.87, "RPBE": 4.15}, "r²SCAN": {"lowest_site": {"neighbours_Å": "Ta 2.45, Ta 2.50, Ta 2.55, Ta 2.61, N 2.67, Ta 2.69, N 2.73, Ta 3.06", "charge_e": -1.12, "cell's_moment_μB": {"with_the_guest": 0.0, "glass_alone": 0.0}, "wavenumbers_per_cm": "236, 325, 399", "partial_volume_Å³": 14.4, "estimated_change_at_a_relaxed_volume_eV": -0.2, "host's_largest_move_Å": "N 3.52", "without_the_guest": "the glass relaxes to another state, at +0.84 eV on the searches' settings", "atoms_near": "Ta 0.29 -2.25 0.93; Ta 1.66 1.25 1.40; Ta -0.96 1.89 -1.42; Ta 0.57 -1.57 -2.00; N 0.90 2.50 -0.28; Ta 1.84 1.19 -1.55; N 1.71 -0.84 1.96; N -2.35 0.34 -1.72; N 0.43 0.48 -2.89; N -1.03 -2.60 -1.09; Ta -1.79 1.35 2.08; N 2.50 -0.78 -1.72; N -2.05 2.38 0.28; N -2.87 -0.48 1.49; N -0.64 0.23 3.30"}, "highest_saddle": {"neighbours_Å": "N 1.65, Ta 2.42, Ta 2.59, Ta 2.60, Ta 2.67, Ta 2.86, Ta 3.05, Ta 3.07", "charge_e": -0.3, "cell's_moment_μB": {"with_the_guest": 0.0, "glass_alone": 0.0}, "wavenumbers_per_cm": "174, 345, 483", "partial_volume_Å³": 11.6, "estimated_change_at_a_relaxed_volume_eV": -0.16, "host's_largest_move_Å": "N 2.15", "without_the_guest": "the glass relaxes to another state, at -0.20 eV on the searches' settings", "atoms_near": "N -0.64 1.19 -0.95; Ta 2.07 0.91 0.86; N 0.76 -2.26 0.40; Ta -0.97 -1.82 1.56; Ta -1.63 1.19 1.65; Ta -0.50 -2.21 -1.40; Ta -1.50 0.14 -2.44; Ta 1.07 1.73 -2.27; Ta 2.24 -1.76 -1.16; N -0.91 -0.27 2.96; N -2.53 -1.42 -1.15; N 1.92 2.54 -0.38; N 1.93 0.11 2.71"}, "total_energies_over_the_lowest_site's_on_the_searches'_settings_eV": {"an_even_sample_of_the_places": [["2 N, 5 Ta", 1.42], ["1 N, 6 Ta", 2.59], ["2 N, 5 Ta", 2.61], ["1 N, 5 Ta", 3.51], ["1 N, 5 Ta", 3.46], ["1 N, 5 Ta", 3.97], ["2 N, 6 Ta", 4.43], ["1 N, 4 Ta", 4.97], ["3 N, 5 Ta", 5.11], ["3 N, 5 Ta", 6.76]], "one_period_of_the_chain": [{"from": "1 N, 7 Ta", "site_eV": 4.55, "jump_Å": 1.0, "through": "1 N, 6 Ta", "converged_saddle_eV": 4.22}, {"from": "1 N, 3 Ta", "site_eV": 4.26, "jump_Å": 0.5, "through": "1 N, 3 Ta", "top_eV": 4.76}, {"from": "4 Ta", "site_eV": 1.65, "jump_Å": 2.3, "saddle": "none on the potential"}, {"from": "3 N, 5 Ta", "site_eV": 4.67, "jump_Å": 0.6, "through": "2 N, 5 Ta", "converged_saddle_eV": 3.75}, {"from": "1 N, 6 Ta", "site_eV": 4.08, "jump_Å": 0.1, "through": "1 N, 6 Ta", "converged_saddle_eV": 3.98}, {"from": "1 N, 6 Ta", "site_eV": 3.63, "jump_Å": 1.9, "through": "5 Ta", "top_eV": 4.25}, {"from": "1 N, 5 Ta", "site_eV": 2.47, "jump_Å": 0.0, "through": "1 N, 5 Ta", "top_eV": 3.93}, {"from": "1 N, 5 Ta", "site_eV": 2.45, "jump_Å": 1.5, "through": "1 N, 4 Ta", "top_eV": 2.15}, {"from": "5 Ta", "site_eV": 1.74, "jump_Å": 0.7, "through": "1 N, 6 Ta", "top_eV": 3.02}, {"from": "1 N, 6 Ta", "site_eV": 2.15, "jump_Å": 3.8, "through": "4 Ta", "top_eV": 4.47}, {"from": "6 Ta", "site_eV": 0.79, "jump_Å": 1.8, "through": "2 N, 5 Ta", "top_eV": 4.14}, {"from": "2 N, 5 Ta", "site_eV": 4.06, "jump_Å": 1.4, "through": "1 N, 4 Ta", "top_eV": 4.18}, {"from": "1 N, 5 Ta", "site_eV": 3.34, "jump_Å": 2.1, "through": "1 N, 6 Ta", "top_eV": 4.4}, {"from": "6 Ta", "site_eV": 3.06, "jump_Å": 0.1, "through": "2 N, 6 Ta", "top_eV": 4.36}, {"from": "6 Ta", "site_eV": 3.38, "jump_Å": 3.0, "through": "2 N, 4 Ta", "top_eV": 4.03}, {"from": "5 Ta", "site_eV": 2.22, "jump_Å": 0.5, "through": "2 N, 5 Ta", "top_eV": 3.97}, {"from": "2 N, 5 Ta", "site_eV": 3.48, "jump_Å": 0.7, "through": "3 N, 5 Ta", "top_eV": 3.94}, {"from": "6 Ta", "site_eV": 1.34, "jump_Å": 2.0, "saddle": "none on the potential"}]}}}}, "doubts": ["Some of these results are doubtful; see the notes after them."], "notes_on_the_results": {"doubts": ["In cell 1, some or all of the glass's moves at the lowest site lead, without the guest, to a state 0.21 eV lower in r²SCAN. That energy counts from the lower glass, and the values that rest on it are unsure by as much.", "In cell 1, some or all of the glass's moves at the highest saddle lead, without the guest, to a state 0.16 eV lower in r²SCAN. That energy counts from the lower glass, and the values that rest on it are unsure by as much.", "In cell 1, at the lowest site one of the host's N atoms has moved 2.4 Å, to another place. The search can miss lower sites of that sort, and the way to this one wasn't calculated.", "In cell 1, DFT didn't join one of the chain's converged saddles to both sites of its hop, so that hop may have a higher one.", "In cell 2, the guest at another site set off a fall of the glass's own, of 0.30 eV in r²SCAN on the searches' settings, so this cell isn't fully settled. Counted from that lower glass, the site was less deep.", "In cell 2, at the lowest site one of the host's N atoms has moved 2.8 Å, to another place. The search can miss lower sites of that sort, and the way to this one wasn't calculated.", "In cell 3, some or all of the glass's moves at the highest saddle lead, without the guest, to a state 0.09 eV lower in r²SCAN. That energy counts from the lower glass, and the values that rest on it are unsure by as much.", "In cell 3, at the lowest site one of the host's N atoms has moved 3.5 Å, to another place. The search can miss lower sites of that sort, and the way to this one wasn't calculated.", "The mean activation energies are over only 2 of the 3 cells."]}, "run_times": ["r²SCAN relaxation of the glass alone, in VASP, 3 runs (112 atoms): 322 to 523 s each on 16 vCPUs (AMD EPYC, Intel Xeon).", "a map of the guest's sites and hops on the learned potential PET-MAD-S 1.6, 3 runs (113 atoms): 5,389 to 6,593 s each on 32 vCPUs (AMD EPYC, Intel Xeon).", "r²SCAN single points, relaxations and vibrations at the guest's sites, in VASP, 6 runs (113 atoms): 351 to 2,469 s each on 32 vCPUs (AMD EPYC).", "final r²SCAN single point without spin, in VASP, 14 runs (112 to 113 atoms): 495 to 1,176 s each on 32 vCPUs (AMD EPYC, Intel Xeon).", "final r²SCAN single point with spin, in VASP, 3 runs (112 atoms): 1,474 to 1,540 s each on 32 vCPUs (AMD EPYC).", "r²SCAN single points with and without spin, in VASP, 11 runs (112 to 113 atoms): 365 to 1,114 s each on 16 vCPUs (AMD EPYC, Intel Xeon).", "final PBEsol single point without spin, in VASP, 14 runs (112 to 113 atoms): 257 to 468 s each on 32 vCPUs (AMD EPYC, Intel Xeon).", "final RPBE single point without spin, in VASP, 14 runs (112 to 113 atoms): 318 to 583 s each on 32 vCPUs (AMD EPYC, Intel Xeon).", "r²SCAN relaxation of the glass with its guest taken out, in VASP, 18 runs (112 atoms): 434 to 1,842 s each on 16 vCPUs (AMD EPYC, Intel Xeon).", "r²SCAN single points, saddles and vibrations along the guest's chains of hops, in VASP, 3 runs (113 atoms): 8,529 to 11,881 s each on 32 vCPUs (AMD EPYC).", "the guest in the host's atoms' places, on the learned potential PET-MAD-S 1.6, 3 runs (113 atoms): 3,011 to 3,705 s each on 32 vCPUs (AMD EPYC).", "r²SCAN single points of the guest's gas or crystal, in VASP (2 atoms): 491 s on 16 vCPUs (AMD EPYC).", "PBEsol single points of the guest's gas or crystal, in VASP (2 atoms): 411 s on 16 vCPUs (AMD EPYC).", "RPBE single points of the guest's gas or crystal, in VASP (2 atoms): 429 s on 16 vCPUs (AMD EPYC)."]}